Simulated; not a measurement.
{"formula": "NiRhSn", "space_group": "P4/nmm", "property": "Mössbauer parameters", "of": {"nucleus": "119Sn"}, "method": {"name": "r²SCAN", "program": "dft", "known_error": "In our tests its isomer shifts missed 27 measured ones by 0.12 mm/s on average, and its splittings were typically a quarter off, and too large for tin(II)."}, "notes": ["The parameters are for atoms at rest. Velocities are for the γ ray of 23.87 keV. The splitting has the sign of eQVzz, for the excited level's tabulated quadrupole moment Q of −132 mb (Stone, IAEA, INDC(NDS)-0833, 2021).", "The isomer shift is against CaSnO₃ or SnO₂, from the density at the nucleus by a straight line that is fitted to the measured shifts of 27 sites. How well it ranks similar crystals hasn't been tested.", "Spin–orbit coupling is left out, which can move the gradients at and beside Sn. In our tests it moved some heavy elements' by next to nothing, and Bi's in Bi₂Se₃ by over half."], "values": {"sites": {"Sn": {"isomer_shift_mm_per_s": 1.48, "quadrupole_splitting_mm_per_s": 0.35, "Vzz_1e21_V_per_m2": -4.25, "asymmetry": 0, "Vzz_axis": "along c (towards a neighbouring Rh)"}}}, "structure": {"origin_choice": 2, "cell": {"a": 3.782, "c": 6.41}, "sites": [["Ni", "2a", 0.75, 0.25, 0], ["Rh", "2c", 0.25, 0.25, 0.3241], ["Sn", "2c", 0.25, 0.25, 0.7299]], "relaxed_in": "r²SCAN", "starting_structure": "a calculated one from the Alexandria database"}, "ground_state": {"method": "r²SCAN", "program": "dft", "energy_above_hull_meV_per_atom": 128, "magnetic_order": "none"}, "notes_on_the_results": {"notes": ["By Löwdin's projections, Sn's valence shell holds 1.37 s and 2.79 p electrons, of which the p orbital along the axis of Vzz holds 0.98 electrons, and the two across it 0.91 each on average. These counts move charge from anions to cations, so they compare only between sites with like neighbours, and to about 0.03 electron. In our tests an imbalance of under 0.2 electron followed the gradient poorly. In a few test crystals an s electron was worth about +3.6 mm/s of shift, and a p electron −0.4."]}, "run_times": {"this_property": ["r²SCAN single point with electric field gradients (6 atoms, 4,050 k-points): 22 s on 16 vCPUs (Intel Xeon).", "r²SCAN single point with electric field gradients (6 atoms, 2,016 k-points): 21 s on 4 vCPUs (Intel Xeon).", "r²SCAN single point (6 atoms, 968 k-points): 17 s on 4 vCPUs (Intel Xeon).", "Together these used 8.4 vCPU-minutes."]}}